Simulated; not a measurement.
{"formula": "Ca2Ir3Ge", "space_group": "R-3m", "property": "orbital make-up of the electronic states", "method": {"name": "r²SCAN, with Löwdin's projections of the states", "program": "our DFT code", "known_error": "In our tests on 61 crystals, our DFT code and VASP agreed within 0.05 eV on a centre and 1 point on a share nine times in ten, but another choice of orbitals often changes a share by 10 to 60% of itself, and typically moves a centre by 0.1 eV, or by 0.3 for an early metal's d and 0.7 for a metal's p."}, "notes": ["Our DFT code projects the states on free atoms' orbitals, made orthogonal by Löwdin's method, and our own script averages over energy, so counts and shares are approximate.", "A shell's centre is the mean energy of the middle 80% of its filled states, over all its element's atoms, and its marks are the means around their 10% and 90% points. Its count includes its share of the bonds, so a formally empty shell has one too.", "Energies are from the Fermi level, and states are counted down to −12 eV, or −17 for Ge 4s and Ge 4p. A shell may have gaps between its marks, so its centre is a mean and needn't be a level. Weight in a distant band can pull a mark far out, and the centre too.", "Densities of states are of both spins, and are converged to about 5%, except beside narrow peaks and in dips. Those at the Fermi level are averaged over about 0.1 eV, so beside a steep edge they take in its tail.", "The rest of the states lies in shells that aren't named, such as most elements' outer s, or in no orbital, as between the atoms. Most metals' empty p shells aren't projected on, so their neighbours' counts and shares take in part of that weight.", "The empty d shell of Ca is projected on for the shares, and not for the counts.", "The d shell of Ca is wide enough to take in part of the neighbours' states, so its weight at the Fermi level can be too high.", "These states are calculated without spin–orbit coupling, which would split Ir 5d."], "caution": "The crystal's structure or ground state is in some doubt; see the notes after the results.", "values": {"filled_shells": {"Ir 5d": {"electrons_per_atom": 8.3, "centre_eV": -2.46, "lower_mark_eV": -4.6, "upper_mark_eV": -0.5}, "Ge 4s": {"electrons_per_atom": 1.5, "centre_eV": -9.53, "lower_mark_eV": -10.6, "upper_mark_eV": -3.6}, "Ge 4p": {"electrons_per_atom": 3.1, "centre_eV": -4.06, "lower_mark_eV": -6.3, "upper_mark_eV": -1.3}}, "states_at_the_fermi_level_per_eV_per_atom": 0.59, "mean_states_per_eV_per_atom_in_ranges_from_the_fermi_level": {"−1.5 to 0 eV": 0.94, "−0.3 to 0 eV": 0.86, "0 to 0.3 eV": 0.42, "0 to 1.5 eV": 0.46}, "shares_at_the_fermi_level_percent": {"Ir 5d": 68, "Ge 4p": 8, "Ca 3d": 8, "Ge 4s": 2, "the rest": 14}, "states_at_the_fermi_level_per_eV_per_atom_of_its_element": {"Ca 3d": 0.13, "Ir 5d": 0.81, "Ge 4s": 0.087, "Ge 4p": 0.27}}, "structure": {"cell": {"a": 5.496, "c": 12.188}, "sites": [["Ca", "6c", 0, 0, 0.3752], ["Ir", "9d", 0.5, 0, 0.5], ["Ge", "3a", 0, 0, 0]], "relaxed_in": "r²SCAN", "starting_structure": "a calculated one from the Alexandria database"}, "ground_state": {"method": "r²SCAN", "program": "our DFT code", "energy_above_hull_meV_per_atom": 53, "magnetic_order": "none"}, "notes_on_the_results": {"notes": ["Within 1.5 eV of the Fermi level the density of states, per eV and atom and averaged over about 0.1 eV, is highest (1.07) at −0.55 eV. Within 1.5 eV of the Fermi level it is lowest (0.27) at +0.35 eV.", "The remaining notes are on the crystal's structure and ground state.", "Spin–orbit coupling takes the ground state's density of states at the Fermi level from 0.59 to 0.86 per eV per atom. So large a change may come from a sharp peak, and is then unreliable."]}, "run_times": {"this_property": ["Our DFT code, r²SCAN single point with density of states, 2 runs (6 atoms, 8×8×8 k-mesh, 15×15×15 k-mesh for the density of states): 12 s each on 16 vCPUs (AMD EPYC).", "Of these, the runs added for the analysis of the shells (methods run: r²SCAN) used 3.2 vCPU-minutes.", "Of these, the runs added for the analysis of the Fermi level (methods run: r²SCAN) used 3.2 vCPU-minutes.", "A calculation may also rest on runs that weren't added for it."]}}